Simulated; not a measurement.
{"material": "amorphous B₁O₀.₆N₀.₆ on monolayer WS₂", "family": "amorphous insulators on monolayer channels", "design": {"channel": "WS2", "host": "B", "guest": null, "share": 0.3, "nitrogen": 0.5}, "what": "one periodic stack of amorphous B₁O₀.₆N₀.₆ and monolayer WS₂, with two interfaces", "formula": "W12B74H8N46O46S24", "method": "A stack is periodic, with one perfect trigonal prismatic sheet of 12 formula units between the two faces of a film of the insulator. The film was melted and quenched alone by the learned potential PET-MAD, with every mass set to 25 u, and four hydrogens on each face, which extra anions balance (two H₂O in an oxide). Restraints kept it within 21 Å, the anions apart, and each hydrogen on an anion near its face. That potential, with D3's dispersion, laid the sheet on the film and set the stack's height. Then r²SCAN+rVV10 relaxed its atoms for up to about eight steps at Γ, and r²SCAN at one other k-point lined up the sheet and the film's middle by the potentials at their atoms. The insulator's edges are medians over 6 cells of the glass alone, which PET-MAD quenched and r²SCAN relaxed. They are from PBE0 with 1/ε∞ of exact exchange, in one snapshot of PET-MAD's zero-point and 300 K vibrations. The sheet is cut from the 2H crystal, as r²SCAN+rVV10 relaxes that. Its edges are the free sheet's in HSE06, each moved as spin–orbit coupling moves r²SCAN's. The code is our DFT code, but for the crystal, the spin–orbit shifts and the glass's ε∞, which are VASP's.", "check_against_measurements": {"summary": "This method failed its check, against 20 barriers for holes by photoemission on MoS₂ and WS₂ of one or more layers. A change of insulator was 1.31 eV off (root mean square), where 0.5 was allowed and predicting no change gives 1.28. The values were 1.0 eV off, and the worst, one each of TiO₂ and ZnO, 2.5 eV. Three changes of channel on silica were 0.95 eV off, against 0.57. Six conduction edges by internal photoemission were from 0.4 eV too low to 1.4 eV too high. These figures are from before hydrogen was tethered to the anions in the melt. The channel's gap, which the barrier for electrons subtracts, is unchecked, as are the density, the permittivity and the bonds.", "properties": {}}, "caveats": ["The barriers rest on the dipoles of the film's faces, which the potential and the assumed amount of hydrogen set, and the standard errors leave that out. The potential feels no long-range field, and nothing keeps a film unpolarised. So a stack's barriers are for the film's middle, between faces whose own can differ by 2 eV. An insulator that is grown on a sheet may meet it quite differently, and its screening of the sheet's gap isn't included.", "A stack has a gap if r²SCAN gives it over 0.3 eV at its one k-point. The others are averaged in, and the mean is unsound if they are the majority.", "By our own rule, a cell is partly crystallised if its cations' strongest Bragg peak is over half a perfect crystal's. Glassy ones have 0.15 to 0.4 of it, and some lie between.", "The hybrid's gaps of these glasses can miss those of real films by about 2 eV either way. Silica's is 9.9 eV against a measured 8.9 (Afanas'ev and Stesmans, 2000).", "The quick quench leaves defects in some films, such as molecules of water, or silicon with under four anions."], "this_stack": {"electron_barrier_ev": 1.361, "hole_barrier_ev": 3.447, "r2scan_gap_at_one_k_point_ev": 1.936}, "mean_of_all_stacks": {"electron_barrier_ev": 2.355, "hole_barrier_ev": 2.454, "percent_with_a_gap": 62.5}, "partly_crystallised": false, "strongest_bragg_peak_of_the_cations": 0.093, "closest_pair_across_without_hydrogen": {"atoms": "S–B", "angstrom": 2.97}, "hydrogens_on_no_anion": 0, "oxygens_with_two_or_more_hydrogens": 0, "quench_ps": 14.7, "structure_from_learned_potential": {"lattice_angstrom": [[10.97, 0.0, 0.0], [-5.485, 9.5, 0.0], [0.0, 0.0, 28.753]], "sites_fractional": [["W", 0.1555, 0.6722, 0.0553], ["S", 0.8214, 0.3399, 0.0001], ["S", 0.8211, 0.3388, 0.1083], ["W", 0.3213, 0.0052, 0.0545], ["S", 0.9887, 0.6737, 0.0019], ["S", 0.9879, 0.6732, 0.1095], ["W", 0.1545, 0.1724, 0.0543], ["S", 0.8205, 0.8382, 0.0006], ["S", 0.8213, 0.84, 0.1093], ["W", 0.3211, 0.5054, 0.0549], ["S", 0.9881, 0.1724, 0.9997], ["S", 0.988, 0.1728, 0.1083], ["W", 0.4871, 0.8382, 0.0546], ["S", 0.1548, 0.5062, 0.0005], ["S", 0.1541, 0.5042, 0.1093], ["W", 0.4872, 0.3383, 0.055], ["S", 0.1542, 0.005, 0.0001], ["S", 0.1544, 0.0057, 0.1082], ["W", 0.6543, 0.6722, 0.0551], ["S", 0.3217, 0.3395, 0.0002], ["S", 0.3199, 0.3376, 0.1092], ["W", 0.8211, 0.0056, 0.0544], ["S", 0.4878, 0.6719, 0.0006], ["S", 0.4879, 0.6724, 0.1093], ["W", 0.6541, 0.1719, 0.0542], ["S", 0.3205, 0.8382, 0.0003], ["S", 0.3217, 0.84, 0.1094], ["W", 0.821, 0.5059, 0.055], ["S", 0.4876, 0.1723, 0.0002], ["S", 0.4879, 0.1715, 0.1088], ["W", 0.9873, 0.8395, 0.055], ["S", 0.6541, 0.5052, 0.0012], ["S", 0.6544, 0.5054, 0.1095], ["W", 0.9883, 0.3391, 0.0543], ["S", 0.6539, 0.0049, 1.0], ["S", 0.6543, 0.006, 0.1083], ["B", 0.9798, 0.7981, 0.4867], ["O", 0.7981, 0.3692, 0.2475], ["O", 0.9474, 0.4607, 0.6546], ["N", 0.5388, 0.242, 0.2462], ["N", 0.7124, 0.4199, 0.4853], ["O", 0.9285, 0.2846, 0.2061], ["B", 0.5583, 0.159, 0.6755], ["O", 0.9977, 0.1325, 0.6813], ["N", 0.2222, 0.212, 0.7208], ["B", 0.3093, 0.9712, 0.4038], ["B", 0.9267, 0.112, 0.7205], ["B", 0.8093, 0.0106, 0.5181], ["N", 0.7548, 0.6031, 0.7704], ["O", 0.4046, 0.0633, 0.4363], ["B", 0.5054, 0.376, 0.7987], ["O", 0.8917, 0.8598, 0.7726], ["N", 0.3433, 0.4502, 0.8685], ["B", 0.3952, 0.9602, 0.7271], ["B", 0.1841, 0.7755, 0.7715], ["B", 0.3699, 0.9256, 0.6429], ["B", 0.4953, 0.5466, 0.604], ["B", 0.2843, 0.3099, 0.8453], ["O", 0.5742, 0.6011, 0.5661], ["N", 0.2098, 0.2989, 0.6415], ["B", 0.0689, 0.1504, 0.5365], ["B", 0.5865, 0.391, 0.3494], ["N", 0.5492, 0.9555, 0.4311], ["N", 0.7634, 0.7359, 0.8415], ["B", 0.8376, 0.8647, 0.8157], ["N", 0.453, 0.2994, 0.3262], ["B", 0.1751, 0.0949, 0.2078], ["N", 0.1348, 0.4512, 0.3235], ["B", 0.7767, 0.8575, 0.3875], ["N", 0.1307, 0.4561, 0.6007], ["B", 0.7319, 0.2975, 0.4793], ["B", 0.7139, 0.2574, 0.6072], ["B", 0.9729, 0.405, 0.617], ["B", 0.6271, 0.6076, 0.3792], ["B", 0.8581, 0.8867, 0.3002], ["N", 0.7997, 0.0264, 0.2137], ["B", 0.6698, 0.9405, 0.4457], ["N", 0.0281, 0.2033, 0.5765], ["O", 0.2179, 0.6218, 0.6639], ["B", 0.5348, 0.5979, 0.5193], ["O", 0.4806, 0.6806, 0.5068], ["O", 0.3097, 0.8417, 0.6039], ["B", 0.3685, 0.6977, 0.2676], ["O", 0.5439, 0.5101, 0.4889], ["B", 0.7292, 0.6786, 0.8882], ["O", 0.623, 0.4818, 0.3858], ["B", 0.5456, 0.2975, 0.2908], ["N", 0.3184, 0.8521, 0.3883], ["B", 0.5006, 0.7084, 0.34], ["N", 0.0884, 0.4074, 0.8848], ["N", 0.4674, 0.268, 0.5145], ["O", 0.4807, 0.7524, 0.298], ["O", 0.8499, 0.9854, 0.8321], ["N", 0.3503, 0.2931, 0.8019], ["B", 0.012, 0.0333, 0.4618], ["N", 0.1276, 0.6743, 0.7329], ["N", 0.2287, 0.2371, 0.367], ["N", 0.9877, 0.5684, 0.9022], ["N", 0.9739, 0.5559, 0.497], ["B", 0.3282, 0.794, 0.5628], ["B", 0.4473, 0.8551, 0.3985], ["B", 0.4972, 0.5234, 0.8678], ["B", 0.0952, 0.6811, 0.5148], ["N", 0.1701, 0.1917, 0.8644], ["B", 0.8653, 0.7352, 0.7537], ["N", 0.3415, 0.8632, 0.6884], ["O", 0.2911, 0.558, 0.2582], ["N", 0.1184, 0.5866, 0.3809], ["B", 0.1847, 0.1087, 0.3935], ["B", 0.8187, 0.3945, 0.6798], ["O", 0.9533, 0.7345, 0.7203], ["O", 0.8633, 0.3102, 0.4759], ["B", 0.1479, 0.8375, 0.8494], ["B", 0.8051, 0.1547, 0.2065], ["O", 0.1037, 0.7491, 0.8111], ["O", 0.1195, 0.368, 0.4075], ["B", 0.2791, 0.2449, 0.7607], ["N", 0.8627, 0.1021, 0.7579], ["B", 0.9252, 0.3994, 0.2206], ["N", 0.1842, 0.7139, 0.3134], ["O", 0.4861, 0.1283, 0.8057], ["B", 0.6957, 0.6105, 0.8136], ["B", 0.4596, 0.1409, 0.597], ["N", 0.6949, 0.2746, 0.6581], ["N", 0.3817, 0.5584, 0.6267], ["B", 0.5388, 0.8226, 0.5155], ["O", 0.1446, 0.8324, 0.2485], ["B", 0.976, 0.4281, 0.4932], ["B", 0.8874, 0.1852, 0.575], ["N", 0.6791, 0.3753, 0.3165], ["B", 0.1415, 0.2591, 0.4008], ["O", 0.996, 0.902, 0.4588], ["B", 0.2249, 0.7853, 0.2691], ["N", 0.5123, 0.1072, 0.7228], ["B", 0.663, 0.2497, 0.2307], ["B", 0.3212, 0.3012, 0.3285], ["B", 0.9731, 0.6196, 0.7233], ["B", 0.2361, 0.4538, 0.2922], ["N", 0.3203, 0.9046, 0.7702], ["B", 0.9795, 0.3035, 0.8598], ["B", 0.1248, 0.3116, 0.6055], ["O", 0.2908, 0.0987, 0.2044], ["B", 0.5616, 0.2092, 0.5254], ["B", 0.0846, 0.5607, 0.3254], ["O", 0.2096, 0.193, 0.5281], ["B", 0.9565, 0.6816, 0.9004], ["B", 0.8124, 0.427, 0.2972], ["B", 0.2439, 0.4927, 0.8822], ["O", 0.8484, 0.6809, 0.491], ["B", 0.539, 0.1945, 0.7635], ["O", 0.4587, 0.8624, 0.5415], ["O", 0.0231, 0.5309, 0.211], ["O", 0.0549, 0.8117, 0.885], ["O", 0.9409, 0.5095, 0.3106], ["B", 0.1037, 0.5456, 0.8951], ["N", 0.096, 0.1289, 0.4272], ["O", 0.3363, 0.1205, 0.5774], ["O", 0.253, 0.6236, 0.8934], ["O", 0.0825, 0.421, 0.5168], ["O", 0.4785, 0.757, 0.3809], ["B", 0.1469, 0.5196, 0.5505], ["O", 0.7709, 0.959, 0.4144], ["N", 0.8591, 0.2914, 0.5934], ["O", 0.8751, 0.886, 0.2559], ["B", 0.57, 0.4008, 0.4949], ["O", 0.8224, 0.6555, 0.9128], ["N", 0.8399, 0.889, 0.3438], ["B", 0.8607, 0.1006, 0.8073], ["O", 0.0981, 0.8058, 0.5079], ["O", 0.2109, 0.0018, 0.3874], ["O", 0.4782, 0.4249, 0.6276], ["N", 0.6793, 0.9138, 0.4945], ["O", 0.5873, 0.6135, 0.9011], ["O", 0.678, 0.1564, 0.2047], ["N", 0.6113, 0.1592, 0.4872], ["O", 0.5475, 0.6138, 0.3431], ["N", 0.5672, 0.4932, 0.8298], ["B", 0.3509, 0.4153, 0.6386], ["B", 0.2107, 0.7264, 0.3622], ["B", 0.2528, 0.561, 0.6317], ["B", 0.1464, 0.2084, 0.6819], ["B", 0.3686, 0.9983, 0.8097], ["N", 0.9566, 0.0644, 0.5046], ["B", 0.917, 0.0045, 0.2247], ["B", 0.521, 0.0587, 0.4515], ["N", 0.4557, 0.0746, 0.6401], ["N", 0.0518, 0.0864, 0.2096], ["N", 0.5919, 0.3474, 0.7655], ["O", 0.7118, 0.7212, 0.4054], ["O", 0.3384, 0.7922, 0.2458], ["B", 0.2301, 0.7192, 0.6957], ["B", 0.3335, 0.1971, 0.5392], ["N", 0.2019, 0.6677, 0.5421], ["N", 0.597, 0.2134, 0.5751], ["B", 0.1314, 0.4647, 0.3739], ["B", 0.8418, 0.5537, 0.4902], ["N", 0.879, 0.216, 0.8344], ["O", 0.2963, 0.3702, 0.2938], ["O", 0.7823, 0.0642, 0.5578], ["B", 0.7246, 0.4686, 0.751], ["N", 0.2838, 0.9585, 0.8505], ["N", 0.8383, 0.4762, 0.7215], ["H", 0.4427, 0.179, 0.2294], ["H", 0.702, 0.9452, 0.2201], ["H", 0.1938, 0.8973, 0.2231], ["H", 0.0155, 0.6085, 0.2238], ["H", 0.1238, 0.1939, 0.8944], ["H", 0.3136, 0.0221, 0.8786], ["H", 0.9005, 0.4755, 0.9102], ["H", 0.1259, 0.0958, 0.8496]]}, "structure_after_r2scan": {"lattice_angstrom": [[10.97, 0.0, 0.0], [-5.485, 9.5, 0.0], [0.0, 0.0, 28.753]], "sites_fractional": [["W", 0.1295, 0.6697, 0.0552], ["S", 0.7955, 0.3368, 0.9996], ["S", 0.795, 0.336, 0.1085], ["W", 0.2953, 0.0024, 0.0543], ["S", 0.9637, 0.6706, 0.0013], ["S", 0.9618, 0.67, 0.1094], ["W", 0.1285, 0.1693, 0.0542], ["S", 0.7947, 0.8356, 0.9997], ["S", 0.7949, 0.8367, 0.109], ["W", 0.2954, 0.5022, 0.0546], ["S", 0.9621, 0.1695, 0.9993], ["S", 0.9618, 0.1689, 0.1085], ["W", 0.4615, 0.8356, 0.0544], ["S", 0.1291, 0.5033, 0.0003], ["S", 0.1285, 0.5015, 0.1093], ["W", 0.4616, 0.3354, 0.0545], ["S", 0.1285, 0.0025, 0.9996], ["S", 0.1286, 0.0027, 0.1085], ["W", 0.6282, 0.6691, 0.0544], ["S", 0.2955, 0.3361, 0.9997], ["S", 0.2947, 0.3349, 0.1092], ["W", 0.7951, 0.0027, 0.0539], ["S", 0.4614, 0.6689, 0.9999], ["S", 0.4618, 0.6693, 0.1092], ["W", 0.6283, 0.1691, 0.0539], ["S", 0.2947, 0.8352, 0.9999], ["S", 0.296, 0.8369, 0.1095], ["W", 0.795, 0.503, 0.0545], ["S", 0.4613, 0.169, 0.9996], ["S", 0.4625, 0.1689, 0.1089], ["W", 0.9616, 0.8367, 0.0545], ["S", 0.628, 0.502, 0.0001], ["S", 0.6281, 0.5023, 0.1092], ["W", 0.962, 0.3359, 0.0542], ["S", 0.6277, 0.0019, 0.9994], ["S", 0.6286, 0.0026, 0.1085], ["B", 0.9939, 0.7993, 0.4856], ["O", 0.8011, 0.3741, 0.2514], ["O", 0.9535, 0.4622, 0.653], ["N", 0.5418, 0.2485, 0.2477], ["N", 0.7238, 0.4209, 0.487], ["O", 0.9324, 0.2989, 0.2066], ["B", 0.565, 0.152, 0.6742], ["O", 0.995, 0.1267, 0.6786], ["N", 0.2148, 0.1936, 0.7197], ["B", 0.317, 0.9773, 0.4052], ["B", 0.9175, 0.1004, 0.7166], ["B", 0.8176, 0.0081, 0.5182], ["N", 0.7575, 0.5992, 0.7672], ["O", 0.413, 0.0678, 0.438], ["B", 0.5078, 0.3742, 0.7956], ["O", 0.8932, 0.8552, 0.7681], ["N", 0.3447, 0.4523, 0.8639], ["B", 0.3998, 0.9554, 0.7262], ["B", 0.186, 0.7745, 0.7701], ["B", 0.379, 0.9149, 0.6425], ["B", 0.5085, 0.5344, 0.6098], ["B", 0.2858, 0.3112, 0.8418], ["O", 0.5981, 0.5804, 0.5739], ["N", 0.212, 0.2941, 0.6418], ["B", 0.0769, 0.1487, 0.5371], ["B", 0.5849, 0.3939, 0.3514], ["N", 0.5541, 0.9554, 0.4328], ["N", 0.767, 0.734, 0.8376], ["B", 0.8395, 0.8613, 0.8112], ["N", 0.4531, 0.3044, 0.3274], ["B", 0.1817, 0.102, 0.2085], ["N", 0.135, 0.4572, 0.3258], ["B", 0.791, 0.8641, 0.3891], ["N", 0.1384, 0.4567, 0.6], ["B", 0.7421, 0.2976, 0.4791], ["B", 0.7218, 0.2551, 0.6063], ["B", 0.9805, 0.4064, 0.6157], ["B", 0.6354, 0.6141, 0.3803], ["B", 0.8827, 0.9043, 0.3035], ["N", 0.8122, 0.0415, 0.2169], ["B", 0.6761, 0.9418, 0.4463], ["N", 0.0357, 0.2034, 0.5763], ["O", 0.2327, 0.6082, 0.6677], ["B", 0.5599, 0.5992, 0.5289], ["O", 0.507, 0.687, 0.5244], ["O", 0.3179, 0.8266, 0.6044], ["B", 0.3711, 0.7083, 0.2709], ["O", 0.5623, 0.5191, 0.4941], ["B", 0.7305, 0.679, 0.8847], ["O", 0.6211, 0.4839, 0.3882], ["B", 0.5469, 0.3025, 0.2925], ["N", 0.3229, 0.8553, 0.3909], ["B", 0.5065, 0.7133, 0.3419], ["N", 0.0886, 0.4044, 0.8798], ["N", 0.4774, 0.2714, 0.5154], ["O", 0.4842, 0.7599, 0.3008], ["O", 0.8515, 0.9828, 0.827], ["N", 0.3531, 0.2931, 0.7987], ["B", 0.0204, 0.0342, 0.462], ["N", 0.1325, 0.6718, 0.7319], ["N", 0.2316, 0.244, 0.3679], ["N", 0.9842, 0.5621, 0.8993], ["N", 0.9847, 0.554, 0.4953], ["B", 0.3351, 0.7907, 0.5607], ["B", 0.45, 0.8544, 0.4008], ["B", 0.4987, 0.5248, 0.8639], ["B", 0.1075, 0.6788, 0.512], ["N", 0.1715, 0.193, 0.8608], ["B", 0.8692, 0.7303, 0.7502], ["N", 0.3501, 0.8551, 0.6883], ["O", 0.2922, 0.5688, 0.261], ["N", 0.1208, 0.5916, 0.385], ["B", 0.1924, 0.1159, 0.3937], ["B", 0.8244, 0.3907, 0.6789], ["O", 0.9576, 0.7284, 0.7171], ["O", 0.8725, 0.3094, 0.473], ["B", 0.1486, 0.8354, 0.8481], ["B", 0.8121, 0.1668, 0.2087], ["O", 0.1044, 0.7479, 0.8094], ["O", 0.121, 0.3713, 0.4096], ["B", 0.2781, 0.2362, 0.7586], ["N", 0.8425, 0.0857, 0.7519], ["B", 0.9269, 0.4106, 0.2234], ["N", 0.1838, 0.7199, 0.3169], ["O", 0.4873, 0.1272, 0.8041], ["B", 0.6987, 0.6075, 0.8104], ["B", 0.4671, 0.132, 0.5958], ["N", 0.7021, 0.2695, 0.6573], ["N", 0.3879, 0.5477, 0.6238], ["B", 0.5523, 0.8272, 0.519], ["O", 0.1439, 0.8394, 0.2522], ["B", 0.986, 0.4258, 0.4907], ["B", 0.8954, 0.1848, 0.5743], ["N", 0.6791, 0.3785, 0.3191], ["B", 0.1439, 0.2629, 0.4019], ["O", 0.0096, 0.9049, 0.4588], ["B", 0.225, 0.7935, 0.2729], ["N", 0.5168, 0.1025, 0.7215], ["B", 0.6667, 0.2553, 0.2335], ["B", 0.3229, 0.3088, 0.3292], ["B", 0.9781, 0.6143, 0.7216], ["B", 0.2374, 0.4625, 0.2943], ["N", 0.322, 0.9031, 0.7688], ["B", 0.9841, 0.3004, 0.8534], ["B", 0.1314, 0.3109, 0.6052], ["O", 0.2901, 0.0912, 0.2046], ["B", 0.5694, 0.2109, 0.5256], ["B", 0.0853, 0.5665, 0.3283], ["O", 0.2188, 0.1925, 0.5297], ["B", 0.9545, 0.6763, 0.8981], ["B", 0.8136, 0.4318, 0.3008], ["B", 0.2436, 0.4921, 0.8784], ["O", 0.8621, 0.6828, 0.4912], ["B", 0.5411, 0.1909, 0.7617], ["O", 0.4616, 0.868, 0.5377], ["O", 0.0216, 0.5439, 0.2144], ["O", 0.0562, 0.807, 0.8839], ["O", 0.9406, 0.5154, 0.3152], ["B", 0.1009, 0.5404, 0.8918], ["N", 0.1019, 0.1323, 0.4279], ["O", 0.3442, 0.1102, 0.5753], ["O", 0.2503, 0.6209, 0.8908], ["O", 0.0901, 0.4172, 0.5157], ["O", 0.478, 0.7533, 0.3836], ["B", 0.1561, 0.5169, 0.5487], ["O", 0.7786, 0.9635, 0.4153], ["N", 0.8674, 0.292, 0.5922], ["O", 0.899, 0.9107, 0.2589], ["B", 0.5825, 0.4048, 0.4965], ["O", 0.8208, 0.6527, 0.9096], ["N", 0.8651, 0.8995, 0.3475], ["B", 0.858, 0.0944, 0.8013], ["O", 0.1124, 0.8048, 0.5058], ["O", 0.2234, 0.0122, 0.3875], ["O", 0.4849, 0.417, 0.6381], ["N", 0.6873, 0.9128, 0.4947], ["O", 0.5881, 0.6174, 0.8965], ["O", 0.6827, 0.1634, 0.2071], ["N", 0.6208, 0.1619, 0.4879], ["O", 0.5609, 0.625, 0.3434], ["N", 0.5696, 0.4907, 0.8268], ["B", 0.3541, 0.4064, 0.6408], ["B", 0.2117, 0.7311, 0.3652], ["B", 0.263, 0.5563, 0.6311], ["B", 0.1433, 0.1985, 0.6806], ["B", 0.3689, 0.9971, 0.8083], ["N", 0.9646, 0.0625, 0.5051], ["B", 0.9336, 0.0261, 0.2272], ["B", 0.5279, 0.0599, 0.4528], ["N", 0.4642, 0.0641, 0.6386], ["N", 0.0655, 0.1094, 0.2096], ["N", 0.5938, 0.3438, 0.7629], ["O", 0.7222, 0.7268, 0.4065], ["O", 0.341, 0.804, 0.2502], ["B", 0.238, 0.7103, 0.6961], ["B", 0.3426, 0.195, 0.5388], ["N", 0.2119, 0.6642, 0.5398], ["N", 0.6048, 0.2124, 0.575], ["B", 0.1322, 0.4694, 0.3764], ["B", 0.8541, 0.5547, 0.4898], ["N", 0.8856, 0.2152, 0.8268], ["O", 0.2991, 0.3797, 0.2949], ["O", 0.7902, 0.0615, 0.5585], ["B", 0.7278, 0.4641, 0.7488], ["N", 0.2837, 0.9576, 0.8488], ["N", 0.8431, 0.4708, 0.7203], ["H", 0.4471, 0.1824, 0.2312], ["H", 0.7162, 0.9586, 0.2243], ["H", 0.1945, 0.9065, 0.2272], ["H", 0.0131, 0.6199, 0.2283], ["H", 0.1249, 0.1949, 0.8908], ["H", 0.3146, 0.0202, 0.8772], ["H", 0.8965, 0.4685, 0.9065], ["H", 0.1305, 0.0959, 0.8471]]}, "definitions": "The barrier for holes is the channel's valence edge less the insulator's, and that for electrons is the insulator's conduction edge less the channel's. By our own rule, the glass's valence edge passes over one filled level for every 20 anions, which in oxides usually puts it 0.2 to 0.7 eV under the highest, and with nitrogen can put it further. Its conduction edge passes over up to as many empty levels that are spread over fewer than ten atoms.", "run_times": ["r²SCAN and HSE06 on the channel in our DFT code, 2 runs (3 to 12 atoms): 22 to 28 s each on 16 vCPUs (AMD EPYC, Intel Xeon).", "melt, quench and vibrations of the glass with PET-MAD, 6 runs (143 atoms): 3,389 to 4,560 s each on 4 vCPUs (AMD EPYC).", "r²SCAN relaxation of the glass in our DFT code, 6 runs (143 atoms): 222 to 706 s each on 16 vCPUs (AMD EPYC).", "levels of the glass in our DFT code, once with HSE06 and twice with dielectric-dependent PBE0, 6 runs (143 atoms): 237 to 457 s each on 16 vCPUs (AMD EPYC, Intel Xeon).", "melt and quench of the film with PET-MAD, 16 runs (174 atoms): 1,191 to 3,802 s each on 4 vCPUs (AMD EPYC, Intel Xeon).", "relaxation of the sheet on the film with PET-MAD and D3, 16 runs (210 atoms): 469 to 1,260 s each on 4 vCPUs (AMD EPYC).", "r²SCAN+rVV10 relaxation of the stack in our DFT code, 16 runs (210 atoms): 71 to 200 s each on 16 vCPUs (AMD EPYC, Intel Xeon)."]}